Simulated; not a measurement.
{"step": "H2O2* → OOH* + H*", "face": "Pt(111)", "about": "Part of a network of reactions for the thermal atomic layer deposition of Pt on itself. The slab was cut from the crystal at rev-vdW-DF2's lattice (a = 3.954 Å), and is 6.8 Å thick, with its lowest 50% of atoms held. In rev-vdW-DF2's tests of this slab with Cl, CO and an adatom, a finer k-mesh than the energies' moved an energy of adsorption by up to 0.02 eV (1.5%), a wider cell (where the site was the same) by 0.03 eV (1.7%), and more held layers by 0.04 eV (2.7%), where the percentages are of those energies' mean size.", "method": "Plane-wave PAW DFT in our DFT code. rev-vdW-DF2 made the structures and vibrations, from starts that learned potentials proposed, and r²SCAN+rVV10, optB88-vdW and RPBE are single points on those structures. optB88-vdW is close kin to rev-vdW-DF2, so their agreement shows little, and RPBE has no dispersion, so it binds large fragments too weakly. A star marks what is adsorbed. Each fragment is alone in its cell on a clean face, where a film that grows is crowded and rough. Energies are electronic, with no zero-point energy unless they say so. The slab is Pt76, with its lowest 38 atoms held, in a cell of 1.29 nm² by 22.5 Å, with a dipole correction. Its k-mesh is 2×2 shifted for structures and 3×3 shifted for energies, which are extrapolated from a Gaussian smearing of 0.2 eV. Each energy had a search for lower electronic states. rev-vdW-DF2's also tested for a magnet, and the other methods have spin only where it found one. Wavenumbers are with the slab held still, so by the reduced mass the stretch of a bond to one of its atoms is too low, by up to about half where that atom is much the lighter. Reactants and products are each at their lowest found, and apart, from runs that aren't among those timed here. Free molecules and solids were relaxed in rev-vdW-DF2 too, in cells and meshes of their own, and each method has one cutoff for them and the slab. Atoms count as bonded within 1.22 times the sum of their covalent radii plus 0.1 Å, and hollows of different stacking aren't told apart.", "search": "The learned potential PET-MAD began 18 scans and 40 guesses with the bonds half made, and refined the lowest, which it also tried at 24 other places. Another learned potential climbed from 32 copies of the lowest tops. DFT tried 3 of the lowest paths, and a lower one may exist. Moves between sites and conformers are taken to be faster than the step. One calculator jumped between all these structures, which is the likely cause of any warning on its trajectory's energy.", "known_errors": ["Against 15 barriers of small molecules on Ru, Rh, Ir and NiAl, derived from measurements (three are those of functionals that match molecular beams, one of them RPBE), the mean absolute error was 0.41 eV (46% of the mean size) in rev-vdW-DF2, 0.50 (55%) in r²SCAN+rVV10, 0.35 (39%) in optB88-vdW and 0.16 (18%) in RPBE. On average rev-vdW-DF2 put the 7 from the gas 0.56 eV (77%) too low, the 5 splittings on the surface 0.29 eV (31%) too low and the 3 recombinations 0.28 eV (22%) too high. In rev-vdW-DF2, 29 differences between them of over 0.2 eV (0.87 on average) were 58% off, and 86% had the right sign. So rev-vdW-DF2 missed our pass mark (0.2 eV and 25%, with differences under 50% off and 85% right in sign). RPBE met it. Trends between faces are barely tested. No measured case had a halogen, a precursor or a large ligand, or was on Mo or a silicide.", "A random 162 steps were searched again on PET-MAD alone, about three times as hard and from another seed. In rev-vdW-DF2 its top was over 0.1 eV lower (about 14% of a typical barrier) in 24, and that much higher in 11. Only 10 of the lower ones were converged saddles that lead to the products, and those were at most 0.5 eV lower.", "As a test of the program alone, VASP made r²SCAN+rVV10 single points on the same structures for 1099 steps of smaller fragments without spin. Its barriers differed from our DFT code's by a mean 0.004 eV (0.6% of their mean size), and by at most 0.03."], "outcome": "The top is a saddle that was converged on DFT's forces, with a negative curvature along its mode. DFT relaxations from its two sides gave the structures before and after it. Those could stop at 0.05 eV/Å, so either may be a shelf and no true minimum.", "top_above_the_reactants_eV": {"rev-vdW-DF2": 0.54, "r²SCAN+rVV10": 0.53, "optB88-vdW": 0.58, "RPBE": 0.76, "range": "0.23 eV, 38% of their mean size (0.05 eV without RPBE)"}, "top_above_the_free_molecule_eV": {"rev-vdW-DF2": 0.04, "r²SCAN+rVV10": -0.13, "optB88-vdW": 0.06, "RPBE": 0.81, "range": "0.94 eV, 362% of their mean size (0.19 eV without RPBE)", "signs": "differ"}, "reaction_energy_eV": {"rev-vdW-DF2": 0.15, "r²SCAN+rVV10": 0.01, "optB88-vdW": 0.22, "RPBE": 0.4, "range": "0.39 eV, 200% of their mean size (0.21 eV without RPBE)", "signs": "too near zero to tell"}, "rates": {"about": "By transition-state theory, at kT/h over the highest in free energy of the top and the two sides, with no tunnelling, diffusion or count of equivalent paths. Where two fragments meet, a constant is per site, and is to be multiplied by both coverages. The adsorbate's atoms vibrate harmonically on a rigid slab, with imaginary modes and those under 50 cm⁻¹ raised to that, which understates the entropy of what is loosely bound.", "°C": [200, 300, 400], "forward": {"rev-vdW-DF2_zero_point_change_to_the_top_eV": -0.15, "rev-vdW-DF2_prefactor_over_the_top_at_300_°C_per_s": "5.6e+11", "log10_rate_constant_per_s": {"rev-vdW-DF2": [7.6, 8.3, 8.9], "r²SCAN+rVV10": [7.7, 8.4, 8.9], "optB88-vdW": [7.2, 8.0, 8.6], "RPBE": [5.2, 6.4, 7.2], "range": [2.5, 2.0, 1.7], "range_without_RPBE": [0.5, 0.4, 0.3]}}, "backward": {"rev-vdW-DF2_zero_point_change_to_the_top_eV": -0.01, "rev-vdW-DF2_prefactor_over_the_top_at_300_°C_per_s": "7.4e+12", "log10_rate_constant_per_s": {"rev-vdW-DF2": [8.8, 9.5, 10.0], "r²SCAN+rVV10": [7.4, 8.3, 9.0], "optB88-vdW": [9.1, 9.7, 10.2], "RPBE": [9.0, 9.7, 10.2], "range": [1.7, 1.4, 1.2], "range_without_RPBE": [1.7, 1.4, 1.2]}}, "from_the_gas": {"about": "Of an ideal gas that is trapped at every collision, and then either leaves or takes this step, on 15 sites a nm².", "collisions_per_site_and_s_at_10_Pa": [14000.0, 13000.0, 12000.0], "log10_chance_per_collision": {"rev-vdW-DF2": [-3.0, -3.0, -3.0], "r²SCAN+rVV10": [-1.2, -1.6, -1.8], "optB88-vdW": [-3.2, -3.2, -3.2], "RPBE": [-11.2, -9.8, -8.8], "range": [10.0, 8.2, 7.0], "range_without_RPBE": [2.0, 1.6, 1.4]}}}, "in_rev-vdW-DF2": {"apart": {"H2O2*": "O to 1 Pt", "H*": "H to 3 Pt", "OOH*": "O to 1 Pt (×2)"}, "along_the_path": {"before": {"eV_against_the_top_on_the_structures_mesh": -0.56, "parting_O1–H2_Å": 0.98, "bonded": "O to 1 Pt"}, "top": {"eV_against_the_top_on_the_structures_mesh": 0.0, "parting_O1–H2_Å": 1.46, "bonded": "O to 1 Pt; H to 1 Pt"}, "after": {"eV_against_the_top_on_the_structures_mesh": -0.33, "parting_O1–H2_Å": 2.81, "bonded": "O to 1 Pt; H to 1 Pt"}}, "at_the_top": {"bonds_to_the_slab_Å": {"O1–Pt(s)": [2.13], "H2–Pt(s)": [1.68]}, "own_bonds_Å": {"O1–O3": 1.47, "O3–H4": 0.99}, "bader_charge_e": -0.08, "bader_charges_e": {"O1": -0.38, "H2": 0.26, "O3": -0.53, "H4": 0.56}, "work_function_eV": {"clean": 5.95, "with_it": 5.82}, "d_band_centre_of_the_bonded_atoms_when_clean_eV": -2.18, "largest_move_of_a_slab_atom_Å": 0.11, "wavenumbers_cm-1": "664i 67 129 233 325 381 470 734 833 1221 1266 3445", "structure_Å": "O1 0.00 0.00 2.07; H2 -1.08 0.77 1.47; O3 -0.79 -1.21 2.31; H4 -0.08 -1.89 2.37; Pt(s) 0.74 -0.01 0.07; Pt(s) -1.90 1.14 0.05"}}, "notes": ["No barrier was sought between the gas and its adsorbed state."], "run_times": ["a search for a fragment's poses with the learned potential PET-MAD (80 atoms): 197 s on 16 vCPUs (AMD EPYC).", "a search for a step's saddles with the learned potential PET-MAD (80 atoms): 1,440 s on 16 vCPUs (AMD EPYC).", "rev-vdW-DF2 search for a saddle and its ends in our DFT code, with the learned potential PET-MAD choosing the steps (80 atoms): 1,555 s on 16 vCPUs (Intel Xeon).", "rev-vdW-DF2 relaxation of a slab in our DFT code (76 atoms): 85 s on 16 vCPUs (Intel Xeon).", "rev-vdW-DF2 single point on a slab in our DFT code, with a search for lower electronic states, 3 runs (76 to 80 atoms): 46 to 796 s each on 16 vCPUs (AMD EPYC, Intel Xeon).", "r²SCAN+rVV10 single point on a slab in our DFT code, with a search for lower electronic states, 2 runs (76 to 80 atoms): 179 to 208 s each on 16 vCPUs (AMD EPYC).", "optB88-vdW single point on a slab in our DFT code, with a search for lower electronic states, 2 runs (76 to 80 atoms): 71 to 124 s each on 16 vCPUs (AMD EPYC, Intel Xeon).", "RPBE single point on a slab in our DFT code, with a search for lower electronic states, 2 runs (76 to 80 atoms): 78 to 112 s each on 16 vCPUs (AMD EPYC, Intel Xeon).", "searches for saddles and their ends with a learned potential, and not DFT (80 atoms): 23 s on one shared H100.", "rev-vdW-DF2 force constants of an adsorbate by finite differences in our DFT code (80 atoms): 414 s on 16 vCPUs (AMD EPYC)."]}